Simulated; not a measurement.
{"formula": "Ti3CrCo2", "space_group": "P4/mmm", "property": "Bader charges", "method": {"name": "r²SCAN, with Bader's analysis of the density", "program": "our DFT code", "known_error": "In our tests on over 100 crystals, our DFT code's and VASP's mean charges of an element differed by 0.01 e in the median, and by about 0.3 e at most, in perchlorates, where our DFT code's match a calculation with all the electrons."}, "notes": ["Sites are numbered by element in the order of the structure's list, and are given only where an element's atoms differ by 0.05 e or more.", "A Bader charge is not an oxidation state: in a salt it's usually smaller, and in an alloy it also counts how the atoms share the space.", "Our own script averages the atoms' charges, and gives any maximum of the density on a bond between two like atoms of a non-metal or metalloid to those atoms.", "Electrons between the atoms, as in an electride, count as an atom's unless the density has a maximum there.", "The remaining notes are on the crystal's structure and ground state.", "r²SCAN puts the magnetic metals Cr, Fe and Co too low in energy beside many of their compounds, so one that has been made can seem unstable, most of all where that element is among its competing phases.", "r²SCAN can give a metal moments that are too large, or that the real one lacks, and can choose the wrong order."], "values": {"mean_charges_e": {"Ti": 1.19, "Cr": -0.93, "Co": -1.31}, "charges_of_unlike_sites_e": {"Ti1": 1.32, "Ti2": 1.12}, "mean_basin_volumes_Å3": {"Ti": 10.3, "Cr": 17.0, "Co": 16.9}}, "structure": {"cell": {"a": 2.993, "c": 9.13}, "sites": [["Ti", "1a", 0, 0, 0], ["Ti", "2g", 0, 0, 0.3287], ["Cr", "1d", 0.5, 0.5, 0.5], ["Co", "2h", 0.5, 0.5, 0.1601]], "relaxed_in": "r²SCAN", "starting_structure": "a calculated one from the Alexandria database"}, "ground_state": {"method": "r²SCAN", "program": "our DFT code", "energy_above_hull_meV_per_atom": 27, "magnetic_order": "ferrimagnetic"}, "run_times": {"this_property": ["Our DFT code, r²SCAN single point with Bader charges (6 atoms, 1,152 k-points, spin-polarised): 71 s on 4 vCPUs (Intel Xeon)."]}}